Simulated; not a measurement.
{"formula": "Na2O", "space_group": "Fm-3m", "property": "electronic permittivity and Born charges", "method": {"name": "HSE06 perturbation theory, with the ions held, on the structure from r²SCAN", "program": "dft", "known_error": "In our tests of HSE06 on 19 crystals without moments, the electronic permittivity was typically 2% from the measured one, and at worst 35% too low."}, "notes": ["The indices and the reflectance, at normal incidence, hold well below the gap and above the vibrations, and the polarisability is by Clausius and Mossotti's relation.", "The structure's stability wasn't tested in HSE06.", "The remaining notes are on the crystal's structure and ground state.", "The gap in r²SCAN is typically 20 to 30% too narrow, by our tests."], "values": {"electronic_permittivity": 2.68, "refractive_index": 1.64, "principal_refractive_indices": [1.637, 1.637, 1.637], "birefringence": 0.0, "reflectance_below_the_gap": 0.058, "electronic_polarisability_Å3_per_formula_unit": 3.56, "electronic_permittivity_tensor": [[2.68, 0, 0], [0, 2.68, 0], [0, 0, 2.68]], "born_charges_e": [{"site": "Na", "mean": 0.91}, {"site": "O", "mean": -1.83}]}, "structure": {"cell": {"a": 5.498}, "sites": [["Na", "8c", 0.25, 0.25, 0.25], ["O", "4a", 0, 0, 0]], "relaxed_in": "r²SCAN", "starting_structure": "a measured one from the Crystallography Open Database"}, "ground_state": {"method": "r²SCAN", "program": "dft", "energy_above_hull_meV_per_atom": 0, "magnetic_order": "none"}, "run_times": {"this_property": ["HSE06 single point (3 atoms, 5×5×5 k-mesh): 5 s on 16 vCPUs (AMD EPYC).", "HSE06 DFPT permittivity and Born charges with their ground state (3 atoms, 5×5×5 k-mesh, further k-points of its own for the field's response): 10 s on 16 vCPUs (AMD EPYC).", "Together these used 4.0 vCPU-minutes."]}}